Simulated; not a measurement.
{"formula": "In2WO4", "space_group": "P-3m1", "property": "relaxed structure and formation energy", "method": {"name": "r²SCAN+U (U = 3 eV on W)", "program": "dft", "known_error": "On oxides and halides with a U in our tests, it missed measured formation enthalpies by 0.03 eV per atom and volumes by 1% on average. Its competing phases and elements may have used any of our builds. Put on one zero, their energies agreed within 0.13 meV per atom in nine of ten, but about one magnetic run in fifty ended in another state."}, "notes": ["A learned potential took the relaxation's first steps, and DFT finished it. No distortion of lower symmetry was looked for, except any that an order of spins or orbitals brings, so the crystal may be unstable against one.", "The values with spin–orbit coupling rest on a further run, with no atom moved. All the others leave it out.", "The hull is built from a list of measured and predicted phases of these elements, in the same method. Most of those were relaxed by a learned potential and then loosely by DFT, which in a few left the potential's cell as it was.", "The energies of the metals with a U, and of O₂, F₂ and Cl₂, each have a shift that is fitted to measured formation enthalpies.", "A label such as In1 counts that element's sites, in the structure's order.", "The formation energy is relative to tetragonal In, W's fitted energy and O₂'s fitted energy.", "Our list of phases has no other structure of this formula, so none was compared.", "The formation energy isn't corrected for spin–orbit coupling.", "In our tests on oxides, the gap in r²SCAN with a U missed measured ones by 0.5 eV on average, and was about as often too wide as too narrow."], "caution": "Some of these results are doubtful; see the notes after them.", "structure": {"cell": {"a": 6.162, "c": 8.229}, "sites": [["In", "1a", 0, 0, 0], ["In", "1b", 0, 0, 0.5], ["In", "2d", "1/3", "2/3", 0.1839], ["W", "2d", "1/3", "2/3", 0.6731], ["O", "2d", "1/3", "2/3", 0.454], ["O", "6i", 0.1766, 0.8234, 0.7461]], "relaxed_in": "r²SCAN+U (U = 3 eV on W)", "before_relaxation": {"source": "a guess, made by putting other elements into another crystal's structure, and relaxing or resizing it with learned potentials", "space_group": "P-3m1", "cell": {"a": 6.148, "c": 8.122}, "sites": [["In", "1a", 0, 0, 0], ["In", "1b", 0, 0, 0.5], ["In", "2d", "1/3", "2/3", 0.176], ["W", "2d", "1/3", "2/3", 0.675], ["O", "2d", "1/3", "2/3", 0.4539], ["O", "6i", 0.1766, 0.8234, 0.7498]]}}, "values": {"formation_energy_eV_per_atom": -1.593, "energy_above_hull_meV_per_atom": 228, "band_gap_eV": 2.3, "gap_is_direct": false, "least_direct_gap_eV": 2.75, "density_g_per_cm3": 5.86, "volume_Å3_per_atom": 19.33, "magnetic_order": "none", "band_gap_with_spin_orbit_eV": 2.27, "least_direct_gap_with_spin_orbit_eV": 2.72, "dimensions_of_bonding": 3, "is_polar": false, "nearest_neighbours_Å": {"W–O": 1.78, "In–O": 2.22}, "neighbours": {"In1": "6 O at 2.81 Å", "In2": "6 O at 2.77 Å", "In3": "1 O at 2.22 Å [6 more O at 3.14 Å]", "W": "4 O (3 at 1.78 and 1 at 1.80 Å) [WO₄ tetrahedron]", "O1": "1 W at 1.80 Å and 1 In at 2.22 Å (W–O–In 180°)", "O2": "1 W at 1.78 Å and 2 In at 2.77 and 2.81 Å"}, "shortest_distances_of_other_pairs_Å": {"In–W": 3.75, "In–In": 3.87}, "lowest_mixture_of_other_formulas": [{"formula": "In2O3", "space_group": "Ia-3", "share_of_atoms": 0.571, "formation_energy_eV_per_atom": -1.94, "structure_is_from": "the Materials Project"}, {"formula": "InWO4", "space_group": "Cmmm", "share_of_atoms": 0.343, "formation_energy_eV_per_atom": -2.081, "structure_is_by_analogy": true}, {"formula": "W", "share_of_atoms": 0.086}], "energy_above_that_mixture_meV_per_atom": 228}, "notes_on_the_results": {"notes": ["Through their 6 O, In1 and In2 each share faces with 2 In, and corners with 6 W. Through its 1 O, In3 shares a corner with 1 W. Through its 4 O, W shares corners with 7 In.", "The relaxed crystal is itself among the listed phases, one built by analogy with a form of Tl₂WO₄.", "The lowest calculated mixture of competing phases rests on the fitted energy of W, with which that metal's compounds are usually off by 0.1 eV for each of its atoms, and seldom by over 0.3. Alloys and other metal-rich compounds of W are left out in r²SCAN+U, and one of them might lower the mixture.", "No moments survive from a start with parallel spins.", "Occupations of the d shells' natural orbitals, out of 1 for each spin, with U = 3 eV on W: W, 0.38 × 3, 0.37 × 2 in both spins.", "The band gap is indirect, from Γ to L. The least direct gap lies at a point near k = (0.48, 0, 0.29). Here k is in the reciprocal axes of the conventional cell."]}, "run_times": {"relaxation_and_ground_state": ["The learned potential PET-MAD, first guess at the structure, which DFT may not use (14 atoms): 13 s on 4 vCPUs (AMD EPYC).", "r²SCAN+U single point, 2 runs (14 atoms, 36 k-points): 7 s and 11 s (spin-polarised) on 4 vCPUs (AMD EPYC).", "r²SCAN+U relaxation (14 atoms, 36 k-points, 7 steps): 19 s on 4 vCPUs (AMD EPYC).", "r²SCAN+U relaxation (14 atoms, 144 k-points, 2 steps): 8 s on 16 vCPUs (AMD EPYC).", "r²SCAN+U single point with band energies (14 atoms, 144 k-points, bands at 46 k-points): 8 s on 16 vCPUs (AMD EPYC).", "r²SCAN+U single point with band energies, 2 runs (14 atoms, 144 k-points): 26 s (bands at 33 k-points) and 27 s (bands at 24 k-points) on 4 vCPUs (AMD EPYC).", "r²SCAN+U+SOC single point with band energies (14 atoms, 36 k-points, bands at 10 k-points): 9 s on 16 vCPUs (AMD EPYC).", "Together these used 14 vCPU-minutes."]}}